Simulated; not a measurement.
{"formula": "K2U3O8(IO3)4", "space_group": "P-1", "property": "surface energy and band edges", "of": {"face": "(0 0 1)", "termination": "OI (out of O3I), with 2 O (out of O3I) at 1.11 Å and I at 1.60 Å beneath it as cut"}, "method": {"name": "r²SCAN on a slab, with HSE06 for the band edges that are marked so", "program": "dft", "known_error": "In our tests on ten faces, ionisation energies were on average 0.4 eV off in HSE06 and 0.8 in r²SCAN, and up to 1.1 and 1.7 too low (MgO), and seven faces' affinities 0.3 and 0.4 eV off on average, and up to 0.9 and 1.2; the surface energy is untested."}, "notes": ["The cut isn't flat, but goes round some atoms.", "The cut breaks 3.6 K–O (3.00 Å) bonds per nm², for the two new faces together.", "The slab is bare and stoichiometric. A learned potential (PET-OMat) chose its cut and starting positions, from which r²SCAN relaxed it, with its middle held. A reconstruction may have been missed.", "The remaining notes are on the crystal's structure and ground state.", "Where empty 5f levels set the gap, that in r²SCAN can be far narrower than a hybrid functional's, and we haven't tested it against measurement.", "With spin–orbit coupling a gap in r²SCAN is usually too narrow, so it needn't be nearer the real one than the gap without."], "values": {"surface_energy_J_per_m2": 0.32, "ionisation_energy_eV": 5.76, "electron_affinity_eV": 3.4, "ionisation_energy_hse06_eV": 6.57, "electron_affinity_hse06_eV": 2.52, "gap_at_face_eV": 2.36, "tensile_surface_stress_averaged_over_directions_N_per_m": -0.1, "outer_atoms_move_out_from_slab_middle_A": {"O": 0.34, "I": 0.11}}, "structure": {"cell": {"a": 7.058, "b": 7.879, "c": 9.078, "alpha": 92.89, "beta": 105.37, "gamma": 91.31}, "sites": [["K", "2i", 0.25, 0.603, 0.8376], ["U", "1a", 0, 0, 0], ["U", "2i", 0.4503, 0.0843, 0.8074], ["I", "2i", 0.123, 0.797, 0.3786], ["I", "2i", 0.2923, 0.3471, 0.4357], ["O", "2i", 0.0432, 0.2832, 0.4405], ["O", "2i", 0.0472, 0.2149, 0.0816], ["O", "2i", 0.0855, 0.5919, 0.2798], ["O", "2i", 0.1077, 0.1052, 0.7099], ["O", "2i", 0.2267, 0.9044, 0.2361], ["O", "2i", 0.3088, 0.9858, 0.9856], ["O", "2i", 0.347, 0.5283, 0.5719], ["O", "2i", 0.4269, 0.1878, 0.558], ["O", "2i", 0.4282, 0.8692, 0.7246], ["O", "2i", 0.4697, 0.302, 0.8857]], "relaxed_in": "r²SCAN", "starting_structure": "a measured one from the Crystallography Open Database", "slab": {"atoms": 87, "thickness_A": 26.2, "surface_cell": {"a": 7.06, "b": 7.88, "gamma": 91.3}}}, "ground_state": {"method": "r²SCAN", "program": "dft", "energy_above_hull_meV_per_atom": 0, "magnetic_order": "none"}, "notes_on_the_results": {"notes": ["The band edges in HSE06 rest on its gap for the crystal, of 4.05 eV. Spin–orbit coupling, which is left out, may narrow this gap, as it does those of UO₃'s forms by 0.4 to 1.0 eV (Wei et al., 2025). Without it, HSE06's gaps for four of those are 0.3 to 1.3 eV wider than the measured ones. A uranyl group also absorbs light from about 2.5 eV (Skrodzki et al., 2018, Sci. Rep. 8, 11629), by an excitation within the group, which a band gap leaves out.", "The values leave out spin–orbit coupling, which takes the crystal's gap from 2.36 to 1.91 eV, and can move both band edges."]}, "run_times": {"this_property": ["The learned potential PET-OMat, first guess at the structure, which DFT may not use (29 atoms): 15 s on 4 vCPUs (AMD EPYC).", "The learned potential PET-OMat, screening and relaxations of candidate slabs, 4 runs: from 3.2 min (at most 128 atoms, 1 face) to 22 min (at most 128 atoms, 16 faces) on 16 vCPUs (AMD EPYC), summing to 38 min.", "r²SCAN relaxation in a fixed cell, 6 runs (cell with vacuum): from 36 s (58 atoms, 9 k-points, 10 steps) to 2.0 min (87 atoms, 6 k-points, 7 steps) on 16 vCPUs, summing to 8.9 min.", "r²SCAN single point, 12 runs: from 6 s (29 atoms, 30 k-points) to 2.6 min (58 atoms, 4 k-points, cell with vacuum) on 16 vCPUs, summing to 8.7 min.", "r²SCAN single point with band energies, 4 runs: from 5 s (29 atoms, 24 k-points, bands at 1 k-point) to 2.2 min (87 atoms, 6 k-points, bands at 17 k-points, cell with vacuum) on 16 vCPUs, summing to 5.1 min.", "r²SCAN single point with band energies (29 atoms, 18 k-points, bands at 1 k-point): 27 s on 4 vCPUs (Intel Xeon).", "HSE06 single point with band energies (29 atoms, 24 k-points, bands at 4 k-points): 5.4 min on 32 vCPUs (Intel Xeon).", "HSE06 single point, 3 runs (58 atoms, cell with vacuum): from 34 min (2 k-points) to 2.2 h (4 k-points) on 16 vCPUs (Intel Xeon), summing to 4.9 h.", "Together these used 97 vCPU-hours.", "These runs were for 3 cuts of its faces together."]}}